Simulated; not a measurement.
{"formula": "RbTlMoS4", "space_group": "Cmcm", "property": "Bader charges", "method": {"name": "r²SCAN+rVV10, with Bader's analysis of the density", "program": "our DFT code", "known_error": "In our tests on over 100 crystals, our DFT code's and VASP's mean charges of an element differed by 0.01 e in the median, and by about 0.3 e at most, in perchlorates, where our DFT code's match a calculation with all the electrons."}, "notes": ["A Bader charge is not an oxidation state: in a salt it's usually smaller, and in an alloy it also counts how the atoms share the space.", "Our own script averages the atoms' charges, and gives any maximum of the density on a bond between two like atoms of a non-metal or metalloid to those atoms.", "The values leave out spin–orbit coupling.", "The remaining notes are on the crystal's structure and ground state.", "Without spin–orbit coupling, a narrow gap in r²SCAN+rVV10 of a compound of Sb, Te, Hg or Tl can be too wide as well as too narrow."], "structure": {"cell": {"a": 7.069, "b": 11.903, "c": 10.226}, "sites": [["Rb", "4c", 0, 0.2929, 0.25], ["Tl", "4a", 0, 0, 0], ["Mo", "4c", 0, 0.639, 0.25], ["S", "8f", 0, 0.2551, 0.5763], ["S", "8g", 0.2526, 0.5314, 0.25]], "relaxed_in": "r²SCAN+rVV10", "starting_structure": "a calculated one from the Alexandria database"}, "values": {"mean_charges_e": {"Rb": 0.85, "Tl": 0.69, "Mo": 1.62, "S": -0.79}, "mean_basin_volumes_Å3": {"Rb": 28.5, "Tl": 31.3, "Mo": 14.8, "S": 34.6}}, "ground_state": {"method": "r²SCAN+rVV10", "program": "our DFT code", "energy_above_hull_meV_per_atom": 84, "magnetic_order": "none"}, "run_times": {"this_property": ["Our DFT code, r²SCAN+rVV10 single point with Bader charges (14 atoms, 96 k-points): 60 s on 4 vCPUs (Intel Xeon)."]}}